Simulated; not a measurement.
{"material": "amorphous SiO₂/largely crystalline HfO₂ with an oxide layer of Na", "family": "dipole layers between amorphous silica and largely crystalline hafnia", "design": {"dopant": "Na", "codopant": null, "share": 50}, "added_cations_1e14_per_cm2": {"Na": 7.26}, "method": "Learned potentials made this structure. NEP89 quenched the two films, and PET-MAD relaxed them, and then, with every mass set to 25 u, melted the middle of the stack at 5000 K, held it at 3200 K for 4.5 ps, cooled it to 1400 K in 9 ps and then to 100 K, and relaxed it. r²SCAN at 500 eV (PAW, Γ point, dipole correction) then relaxed it for up to 12 steps, towards 0.12 eV/Å. Atoms tagged 0 stayed where the potentials put them, and those tagged 2 moved as one body. The undoped stacks' and crystalline oxides' values were calculated beforehand in the DFT code, with the same PAW files. A threshold shift is the vacuum step of a blank, which is the same stack with a layer of HfO₂, less this stack's.", "check_against_measurements": "This method missed its check: for six elements, differences between mean shifts were 0.32 V off, where 0.25 was allowed and predicting no change gives 0.44. That supports a large change's direction, and not its size. The other quantities are unchecked. No measured shift was compared for Na.", "limits": "There is no silicon channel, gate metal or fixed charge, and the layer was put at the interface by hand. The potentials have no explicit long-range electrostatics. PET-MAD's energies favour large dipoles more than r²SCAN's do, so it probably exaggerates differences between layers. The slab's free faces can set its gap. The melt's height is fixed by an assumed volume for each oxide, which the added thickness mostly repeats.", "note": "This is one small glass. Its step scatters from glass to glass by 0.6 to 1.2 V, depending on the layer, so only the mean of many is a prediction. A state's shares are as the DFT code divides it among the atoms, and another division would give other shares.", "zero_of_the_shifts": "The blank only adds HfO₂ to HfO₂, which should shift nothing, yet its vacuum step lies 0.26 ± 0.05 V from that of the stack with no layer, for an unknown cause. So the zero of these shifts is unsure by about that much, and those from the blank were mostly more negative than the measured ones.", "threshold_shift_of_all_cells_V": {"mean": -1.595, "standard_error": 0.097, "cells": 127, "mean_from_the_stack_with_no_layer": -1.33}, "r2SCAN": {"vacuum_step_hafnia_less_silica_eV": -0.038, "slab_gap_eV": 4.05, "highest_filled_state_shares": {"O": 0.95, "Si": 0.0, "Hf": 0.05, "Na": 0.0}, "lowest_empty_state_shares": {"O": 0.62, "Si": 0.22, "Hf": 0.03, "Na": 0.14}, "threshold_shift_V": -1.642, "largest_force_left_eV_per_angstrom": 0.055, "dopants": {"Na": {"effective_coordination_number": 3.75, "oxygen_bond_angstrom": 2.337, "share_of_its_oxygens_on_Si": 0.77, "share_of_its_oxygens_on_Hf": 0.38}}, "Si_O_Si_bridges": 43, "oxygens_on_one_Si": 10, "O_O_bonds": 0}, "structure_from_the_learned_potentials": {"cell_angstrom": [10.5, 10.5, 28.0], "elements": "O O Si O O Si O Si Si O O O Si O O O O O O O O O O Si O O O O O Si Si O Si Si O O O O Si O O O O Si Si O Si Si Si O O Si Si O Si O O O Si O O O Si O Si O O Si O O O Si O O Hf O O O Hf O Hf O O O O O O Hf O O Hf O O O O O Hf O Hf O Hf O Hf O Hf Hf O Hf Hf Hf O Hf O O Hf O O Hf O Hf O Hf O O O O O O O O Hf Hf O Hf O O O O Hf O Hf O O O Na Na Na Na O Na Na O Na O O Na", "tags": "101110010000011110111100011001100101111000100010100000101101001000011010121221211211122112111121122211222212222121212122112212211112111222211212111111111111", "positions_angstrom": [[6.982, 7.688, 11.378], [4.267, 9.809, 8.694], [3.703, 1.376, 11.751], [9.921, 3.957, 15.5], [3.007, 0.135, 12.609], [1.011, 0.326, 6.647], [6.202, 9.382, 6.774], [7.246, 3.671, 12.841], [4.406, 6.244, 7.116], [1.91, 1.123, 5.546], [3.037, 5.492, 7.506], [6.726, 3.792, 5.086], [10.164, 8.204, 6.534], [1.014, 6.254, 9.927], [7.891, 3.047, 14.166], [5.214, 1.288, 11.435], [9.7, 4.216, 10.208], [7.624, 4.59, 7.504], [2.466, 9.157, 10.449], [5.671, 3.718, 13.165], [3.364, 2.761, 12.699], [2.87, 1.185, 10.221], [8.337, 10.475, 7.764], [10.288, 6.881, 9.076], [7.386, 8.302, 8.813], [1.778, 3.914, 9.22], [8.575, 9.714, 10.84], [5.408, 3.419, 7.368], [9.9, 5.67, 8.07], [2.504, 9.145, 12.14], [4.192, 6.975, 13.749], [10.489, 1.35, 7.352], [3.357, 1.663, 6.072], [0.795, 4.637, 10.347], [8.288, 2.269, 6.433], [1.331, 4.46, 11.79], [5.219, 5.82, 11.152], [3.966, 3.716, 15.264], [8.076, 8.317, 10.346], [9.252, 4.658, 5.582], [2.946, 2.609, 7.353], [0.332, 9.541, 5.921], [3.602, 7.961, 12.538], [2.288, 4.052, 7.682], [7.985, 3.82, 6.114], [8.599, 2.178, 9.068], [8.347, 3.374, 10.148], [4.647, 9.438, 7.153], [2.794, 10.325, 9.315], [0.233, 6.815, 5.899], [1.908, 10.267, 7.871], [6.268, 4.406, 8.357], [8.918, 1.454, 7.671], [4.84, 5.424, 5.75], [4.14, 3.876, 13.688], [10.433, 8.205, 8.148], [1.153, 8.78, 12.894], [6.853, 3.983, 9.782], [7.622, 9.087, 7.428], [9.207, 7.157, 10.226], [4.16, 0.255, 6.3], [5.475, 5.844, 8.324], [8.873, 2.719, 15.407], [4.175, 7.852, 6.906], [10.364, 5.351, 6.538], [8.543, 8.26, 6.375], [1.026, 4.237, 6.68], [6.384, 6.328, 12.062], [5.82, 6.832, 13.554], [4.233, 2.712, 5.156], [7.95, 2.79, 11.63], [5.255, 3.833, 5.771], [8.381, 9.33, 17.198], [6.676, 0.719, 22.854], [6.925, 2.543, 18.711], [6.679, 4.218, 22.863], [1.425, 0.716, 22.854], [0.182, 2.436, 17.475], [2.72, 9.459, 22.485], [3.586, 5.447, 13.426], [6.88, 5.962, 18.738], [9.446, 2.466, 21.094], [5.601, 0.695, 19.27], [9.468, 1.205, 15.404], [2.964, 2.259, 17.19], [9.117, 7.718, 22.906], [6.724, 5.965, 20.902], [4.229, 4.125, 17.356], [5.552, 9.488, 17.266], [6.721, 9.468, 20.896], [1.788, 5.922, 18.766], [0.319, 0.585, 19.189], [5.608, 5.907, 17.12], [8.073, 0.819, 18.699], [6.725, 2.475, 20.9], [0.38, 9.376, 17.172], [9.62, 4.356, 17.569], [1.473, 5.962, 20.902], [2.723, 2.462, 22.488], [6.677, 7.72, 22.855], [6.935, 9.456, 18.722], [5.545, 4.234, 19.152], [7.972, 9.465, 22.48], [4.193, 9.461, 21.094], [0.059, 0.716, 21.38], [7.973, 2.464, 22.484], [3.886, 7.602, 15.193], [7.973, 5.965, 22.487], [2.721, 5.96, 22.489], [0.058, 7.715, 21.381], [3.866, 7.712, 22.912], [4.277, 0.678, 17.703], [3.871, 4.211, 22.914], [8.342, 6.071, 17.165], [5.307, 7.713, 21.384], [8.074, 7.697, 19.122], [4.195, 5.963, 21.101], [9.628, 0.556, 17.406], [1.424, 7.712, 22.857], [0.062, 4.216, 21.384], [2.85, 4.12, 18.906], [1.73, 9.445, 18.771], [9.117, 0.713, 22.905], [9.444, 9.466, 21.089], [3.109, 5.892, 17.191], [3.865, 0.707, 22.907], [1.475, 2.472, 20.901], [3.069, 9.545, 17.144], [0.358, 4.27, 19.245], [2.873, 0.659, 19.159], [4.254, 7.669, 17.342], [5.312, 4.215, 21.388], [2.86, 7.711, 18.889], [1.682, 2.401, 18.806], [8.113, 2.875, 16.869], [4.198, 2.465, 21.101], [1.471, 9.463, 20.898], [9.121, 4.214, 22.908], [5.307, 0.713, 21.382], [5.494, 2.376, 17.309], [9.524, 7.701, 17.735], [1.428, 4.215, 22.862], [5.546, 7.668, 19.124], [9.445, 5.965, 21.098], [4.769, 7.772, 10.142], [9.847, 10.091, 12.578], [3.507, 4.519, 10.993], [7.014, 5.881, 15.308], [0.351, 6.056, 17.334], [1.118, 6.438, 12.69], [1.954, 9.078, 15.223], [7.582, 5.25, 12.511], [7.066, 0.759, 10.65], [0.335, 7.768, 19.276], [8.1, 4.241, 18.977], [1.569, 3.044, 15.405]]}, "structure_after_r2SCAN": {"cell_angstrom": [10.5, 10.5, 28.0], "elements": "O O Si O O Si O Si Si O O O Si O O O O O O O O O O Si O O O O O Si Si O Si Si O O O O Si O O O O Si Si O Si Si Si O O Si Si O Si O O O Si O O O Si O Si O O Si O O O Si O O Hf O O O Hf O Hf O O O O O O Hf O O Hf O O O O O Hf O Hf O Hf O Hf O Hf Hf O Hf Hf Hf O Hf O O Hf O O Hf O Hf O Hf O O O O O O O O Hf Hf O Hf O O O O Hf O Hf O O O Na Na Na Na O Na Na O Na O O Na", "tags": "101110010000011110111100011001100101111000100010100000101101001000011010121221211211122112111121122211222212222121212122112212211112111222211212111111111111", "positions_angstrom": [[6.945, 7.481, 11.308], [4.267, 9.809, 8.694], [3.54, 1.018, 11.753], [9.81, 3.434, 15.063], [2.709, -0.186, 12.552], [1.011, 0.326, 6.647], [6.202, 9.382, 6.774], [7.101, 3.43, 12.718], [4.406, 6.244, 7.116], [1.91, 1.123, 5.546], [3.037, 5.492, 7.506], [6.726, 3.792, 5.086], [10.164, 8.204, 6.534], [1.011, 6.228, 9.905], [7.558, 2.697, 14.062], [5.05, 0.721, 11.557], [9.654, 4.236, 10.203], [7.624, 4.59, 7.504], [2.36, 8.971, 10.307], [5.503, 3.423, 12.756], [3.188, 2.441, 12.57], [2.78, 1.031, 10.221], [8.337, 10.475, 7.764], [10.288, 6.881, 9.076], [7.386, 8.302, 8.813], [1.752, 3.892, 9.204], [8.464, 9.623, 10.943], [5.408, 3.419, 7.368], [9.9, 5.67, 8.07], [2.282, 8.822, 11.988], [4.03, 6.663, 13.497], [10.489, 1.35, 7.352], [3.357, 1.663, 6.072], [0.763, 4.626, 10.33], [8.288, 2.269, 6.433], [1.272, 4.355, 11.764], [5.147, 5.656, 10.988], [3.966, 3.336, 15.002], [8.03, 8.242, 10.362], [9.252, 4.658, 5.582], [2.946, 2.609, 7.353], [0.332, 9.541, 5.921], [3.438, 7.668, 12.309], [2.288, 4.052, 7.682], [7.985, 3.82, 6.114], [8.599, 2.178, 9.068], [8.343, 3.345, 10.138], [4.647, 9.438, 7.153], [2.754, 10.207, 9.291], [0.233, 6.815, 5.899], [1.908, 10.267, 7.871], [6.268, 4.406, 8.357], [8.918, 1.454, 7.671], [4.84, 5.424, 5.75], [4.039, 3.564, 13.453], [10.433, 8.205, 8.148], [0.949, 8.39, 12.73], [6.848, 3.943, 9.769], [7.622, 9.087, 7.428], [9.202, 7.135, 10.213], [4.16, 0.255, 6.3], [5.475, 5.844, 8.324], [8.782, 2.182, 15.01], [4.175, 7.852, 6.906], [10.364, 5.351, 6.538], [8.543, 8.26, 6.375], [1.026, 4.237, 6.68], [6.294, 6.129, 11.936], [5.665, 6.622, 13.391], [4.233, 2.712, 5.156], [7.935, 2.636, 11.55], [5.255, 3.833, 5.771], [8.308, 8.85, 16.769], [6.614, 0.199, 22.431], [6.883, 2.001, 18.329], [6.617, 3.699, 22.441], [1.362, 0.197, 22.431], [0.214, 1.917, 16.976], [2.658, 8.94, 22.062], [3.498, 5.119, 13.199], [6.839, 5.46, 18.322], [9.384, 1.947, 20.672], [5.548, 0.18, 18.856], [9.389, 0.688, 14.831], [2.95, 1.772, 16.794], [9.055, 7.199, 22.483], [6.662, 5.446, 20.479], [4.2, 3.646, 17.047], [5.488, 8.979, 16.862], [6.659, 8.949, 20.474], [1.717, 5.426, 18.357], [0.234, 0.1, 18.752], [5.558, 5.438, 16.73], [8.026, 0.269, 18.37], [6.663, 1.956, 20.477], [0.3, 8.912, 16.738], [9.583, 3.847, 17.14], [1.41, 5.443, 20.479], [2.661, 1.943, 22.065], [6.614, 7.2, 22.432], [6.875, 8.942, 18.308], [5.508, 3.733, 18.759], [7.91, 8.946, 22.058], [4.13, 8.942, 20.672], [-0.004, 0.197, 20.958], [7.911, 1.945, 22.062], [3.628, 7.231, 14.925], [7.911, 5.446, 22.064], [2.659, 5.441, 22.067], [-0.004, 7.196, 20.958], [3.804, 7.193, 22.489], [4.223, 0.19, 17.31], [3.809, 3.692, 22.491], [8.305, 5.563, 16.739], [5.245, 7.194, 20.961], [8.025, 7.192, 18.683], [4.133, 5.444, 20.678], [9.518, 0.112, 17.008], [1.362, 7.193, 22.434], [-0.001, 3.696, 20.962], [2.787, 3.617, 18.545], [1.646, 8.968, 18.357], [9.055, 0.194, 22.482], [9.382, 8.947, 20.666], [3.069, 5.393, 16.849], [3.803, 0.188, 22.485], [1.413, 1.953, 20.478], [3.002, 9.082, 16.789], [0.288, 3.744, 18.802], [2.811, 0.173, 18.768], [4.167, 7.198, 17.002], [5.25, 3.696, 20.965], [2.776, 7.231, 18.507], [1.641, 1.899, 18.386], [8.196, 2.115, 16.554], [4.135, 1.946, 20.678], [1.409, 8.944, 20.475], [9.058, 3.694, 22.485], [5.244, 0.194, 20.959], [5.484, 1.88, 16.92], [9.468, 7.215, 17.302], [1.366, 3.696, 22.44], [5.491, 7.165, 18.73], [9.383, 5.446, 20.675], [4.686, 7.727, 10.19], [9.623, 9.856, 12.84], [3.449, 4.291, 10.88], [6.959, 5.573, 14.967], [0.305, 5.546, 16.887], [0.898, 6.071, 13.022], [1.838, 8.814, 14.925], [7.449, 5.031, 12.491], [6.97, 0.659, 10.725], [0.264, 7.258, 18.838], [8.044, 3.72, 18.5], [1.523, 2.444, 14.987]]}, "run_times": ["melt and quench of 2 cells with the learned potential PET-MAD, 64 runs (156 atoms): 2,113 to 5,849 s each on 4 vCPUs (AMD EPYC, Intel Xeon).", "r²SCAN relaxation, 127 runs (156 atoms): 108 to 734 s each on 16 vCPUs (AMD EPYC, Intel Xeon).", "HSE06 single point, 4 runs (156 atoms): 373 to 751 s each on 16 vCPUs (AMD EPYC, Intel Xeon)."]}